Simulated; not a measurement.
{"formula": "Ba2Ni5Ge4", "space_group": "C2/m", "property": "electron–phonon coupling and superconductivity", "method": {"name": "Harmonic phonons and their coupling to the electrons by linear response in r²SCAN, without spin–orbit coupling, and then the isotropic Eliashberg equations, with an assumed μ* of 0.13, the conventional value (arXiv:cond-mat/9604124), which we take at the phonons' root mean square energy", "program": "dft", "known_error": "In our tests on 39 superconductors it gave 0.3 to 5.5 times the measured transition temperature, and typically 1.3 times, on 20 its λ was typically 1.5 times the value inferred from experiment, and a few metals that hardly superconduct, or don't, got transitions of up to 12 K."}, "notes": ["The mesh of phonons stands for a supercell 12 Å wide. The electrons' smearing of 0.4 eV, with which the phonons were calculated, can hide a weak charge-density wave. For the sums over the Fermi surface, the phonons and their coupling were interpolated onto a much denser mesh.", "Spin fluctuations are left out, and if they are strong here they would lower the transition, or remove it.", "In our test, V and two compounds of Ni got three to five times their measured transitions, and other crystals that are rich in V, Cr or Ni may too.", "Our own script gets the gap at 0 K, which is Δ and not 2Δ, from the isotropic transition by Mitrović's fit, the coherence length from that gap, and the penetration depth from λ and the plasma energy, as means over directions for a crystal without defects."], "caution": "The crystal's structure or ground state is in some doubt; see the notes after the results.", "values": {"electron_phonon_coupling_lambda": 0.61, "lambda_by_the_element_that_moves": {"Ba": 0.17, "Ni": 0.23, "Ge": 0.2}, "three_lowest_branches_share_of_lambda_percent": 36, "most_strongly_coupled_share_of_the_zone_that_gives_half_of_lambda_percent": 37, "superconducting_temperature_K": 1.6, "superconducting_temperature_at_other_mu_star_K": {"0.10": 2.3, "0.16": 1.0}, "superconducting_temperature_anisotropic_K": 1.9, "superconducting_temperature_by_mcmillans_formula_K": 1.8, "superconducting_temperature_by_allen_and_dynes_formula_K": 1.9, "superconducting_gap_meV": 0.24, "gap_spread_percent": 76, "london_penetration_depth_nm": 84, "coherence_length_nm": 180, "sommerfeld_coefficient_with_phonon_enhancement_mJ_per_K2_per_mol_of_formula_units": 24, "states_of_both_spins_at_fermi_level_per_eV_per_atom": 0.57, "plasma_energy_eV": 3.0, "root_mean_square_fermi_speed_1e6_m_per_s": 0.34, "coupling_weighted_logarithmic_mean_phonon_energy_meV": 9.3, "coupling_weighted_root_mean_square_phonon_energy_meV": 13, "lambda_times_mean_square_phonon_energy_meV2": 110, "phonon_energy_below_which_half_of_lambda_lies_meV": 8.9, "highest_phonon_energy_meV": 39}, "structure": {"cell": {"a": 12.461, "b": 4.019, "c": 9.578, "beta": 118.68}, "sites": [["Ba", "4i", 0.3244, 0, 0.3568], ["Ni", "2a", 0, 0, 0], ["Ni", "4i", 0.1639, 0, 0.9255], ["Ni", "4i", 0.4651, 0, 0.8078], ["Ge", "4i", 0.0323, 0, 0.3022], ["Ge", "4i", 0.3562, 0, 0.9485]], "relaxed_in": "r²SCAN", "starting_structure": "a calculated one from the Materials Project"}, "ground_state": {"method": "r²SCAN", "program": "dft", "energy_above_hull_meV_per_atom": 2, "magnetic_order": "none"}, "notes_on_the_results": {"notes": ["The anisotropic transition temperature is from equations that let the gap vary over the Fermi surface, and follow the density of states away from the Fermi level. At a quarter of that temperature, the middle 90% of the states at the Fermi level have gaps of 0.16 to 0.36 meV, a spread of 76% of their mean.", "With an eighth of the points on the mesh for the Fermi surface, λ comes out within 1%, and the transition within 0.1 K. The full mesh's density of states is within 3% of the converged one. The phonons' own mesh wasn't refined. The phonons were calculated directly at none of the wavevectors that would double the primitive cell, so an instability there could be missed.", "The remaining notes are on the crystal's structure and ground state.", "Learned potentials relaxed some other structures of this formula and put them higher, and DFT didn't calculate them, so one may still be lower."]}, "run_times": {"this_property": ["r²SCAN single point (11 atoms, 48 k-points): 14 s on 4 vCPUs (Intel Xeon).", "r²SCAN single point (11 atoms, 432 k-points): 14 s on 16 vCPUs (AMD EPYC).", "r²SCAN relaxation (11 atoms, 200 k-points, 6 steps): 20 s on 16 vCPUs (Intel Xeon).", "r²SCAN DFPT electron–phonon coupling with its ground state, Boltzmann resistivity and Eliashberg equations (11 atoms, 243 k-points, 9-point q-mesh, 4,608-point fine k- and q-mesh): 2.7 h on 60 vCPUs (Intel Xeon).", "Together these used 160 vCPU-hours."]}}